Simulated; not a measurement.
{"formula": "RbClO3", "space_group": "R3m", "property": "the optical frequencies, with the atoms that move in each", "method": {"name": "lattice dynamics at Γ, starting from the crystal as relaxed in PBE+D3", "program": "our DFT code", "run_in": "PBE+D3", "as_run": ["Our DFT code calculated the vibrations at Γ by perturbation theory in PBE+D3, for the relaxed crystal."], "in_general": "The harmonic frequencies at the zone centre of the primitive cell are calculated in the ground state's own method and magnetic order, for a metal or an insulator. They leave out the longitudinal shift, anharmonicity and the rest of the zone, so they can't show that a crystal is stable. Against 15 or more crystals' measurements, r²SCAN's and HSE06's highest frequency was typically 2 or 3% off, more if soft. Our DFT code gives the force constants, or VASP the forces on displaced atoms, from which our own scripts take them. The scripts impose the crystal's symmetry and the acoustic sum rule, and find the modes."}, "notes": ["Our DFT code calculated the vibrations at Γ by perturbation theory in PBE+D3, for the relaxed crystal."], "values": {"lowest_optical_vibration_at_Γ_in_cm⁻¹": 75, "highest_vibration_at_Γ_without_the_longitudinal_shift_in_cm⁻¹": 901}, "structure": {"cell": {"a": 6.087, "c": 8.414}, "sites": [["Rb", "3a", 0, 0, 0], ["Cl", "3a", 0, 0, 0.473], ["O", "9b", 0.1328, 0.8672, 0.405]], "relaxed_in": "PBE+D3", "starting_structure": "a measured one from the Crystallography Open Database"}, "notes_on_the_results": {"notes": ["Optical vibrations at Γ in cm⁻¹, each with the element that has the largest share of its kinetic energy: 75 (49% Rb), 98 (×2, 49% Rb), 114 (100% O), 138 (×2, 94% O), 453 (×2, 87% O), 577 (70% O), 897 (73% O), 901 (×2, 61% O). In a polar crystal these are the transverse frequencies.", "Each element's frequency in cm⁻¹, if one of its atoms moved in every primitive cell, all in step, with the other atoms held, as a root mean square over sites and directions: Rb 64, Cl 582 and O 497. The root mean square of all the frequencies at Γ, with the three acoustic ones as zero, is 465 cm⁻¹."]}, "run_times": {"this_calculation": ["Our DFT code, PBE+D3 DFPT Γ-point phonons with their ground state (5 atoms, 108 k-points): 12 s on 4 vCPUs (AMD EPYC)."]}}